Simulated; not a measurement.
{"formula": "V6IrAs", "space_group": "Pm-3", "property": "optical response and colour of a metal", "method": {"name": "r²SCAN", "program": "dft", "known_error": "In our tests on 21 metals, its reflectance near 633 nm missed the measured one by 4 percentage points in the median, but by 19 to 28 in copper, TiN and AuAl₂, and in an earlier test by 38 in VN."}, "notes": ["The spectrum is that of independent particles, without local fields or spin–orbit coupling. The free electrons' damping isn't calculated, but taken as 0.1 eV. The transitions between bands are smeared by 0.1 eV, and their lifetimes, which would smooth peaks and dips, are left out.", "A reflectance is a flat surface's at normal incidence, and the colour is that of its mirror reflection in daylight. They and ε are means over polarisations. The film is free-standing and has that mean ε, and the sunlight is AM1.5G. The sphere is far smaller than the wavelength, and a value for a range is a mean over photon energy.", "The lowest plasmon is taken as the first energy at which ε₁ rises through zero with an ε₂ under 2, or under 5 if that zero is sharp. The strongest peak of energy loss can lie far higher. Over 8 eV ε₁ often grazes zero, so the plasmon can be many eV wide, and another zero could have counted. Its energy hasn't been tested against measurement."], "values": {"unscreened_plasma_energy_of_free_electrons_eV": 2.65, "lowest_plasmon_eV": 22.21, "interband_onset_eV": null, "reflectance_percent": {"450 nm": 63, "550 nm": 65, "633 nm": 67, "650 nm": 68}, "permittivity_at_633_nm": {"ε1": -8.7, "ε2": 37}, "interband_ε2": {"0.5 eV": 82, "0.75 eV": 46, "1 eV": 53, "1.25 eV": 55, "1.5 eV": 57, "2 eV": 35, "3 eV": 20, "5 eV": 11}, "plasmonic_quality_−ε1/ε2_at_633_nm": 0.24, "colour_CIELAB": {"L*": 84, "a*": 0, "b*": 2, "C*": 2}, "sunlight_absorbed_by_an_opaque_piece_percent": 34, "daylight_through_a_10_nm_film_percent": 12, "absorption_of_a_small_sphere_in_water_um2_per_um3": {"400 to 700 nm": 9.5, "700 to 1350 nm": 2.4}, "mean_interband_ε2_from_800_to_2500_nm": 55}, "structure": {"cell": {"a": 4.744}, "sites": [["V", "6f", 0.249, 0, 0.5], ["Ir", "1a", 0, 0, 0], ["As", "1b", 0.5, 0.5, 0.5]], "relaxed_in": "r²SCAN", "starting_structure": "a calculated one, made by putting other elements into a structure from the Materials Project or the Crystallography Open Database and relaxing it with the learned potential PET-OMat"}, "ground_state": {"method": "r²SCAN", "program": "dft", "energy_above_hull_meV_per_atom": 56, "magnetic_order": "none"}, "notes_on_the_results": {"notes": ["The mean ε₁ first rises through zero at 0.65 eV, but with an ε₂ of 57 that is too damped to count as a plasmon. The lowest zero that is sharp, or has little loss, is the plasmon at 22.21 eV.", "The mean ε₂ of the transitions between bands is already over 1 at 0.3 eV, the lowest energy that is looked at, so no onset is given. A clear window, in which it stays under 1 just above the plasmon, is looked for only where the plasmon lies under 5 eV.", "The absorption of a small sphere of it in water has no strong, clear peak between 0.5 and 5 eV, but rises to 48 μm² per μm³ by 5 eV. The sphere's plasmon needs ε₁ near −3.5 and a small ε₂."]}, "run_times": {"this_property": ["r²SCAN single point with independent-particle optics (8 atoms, 9×9×9 k-mesh, 126 bands, k·p interpolation between the k-points): 41 s on 4 vCPUs (AMD EPYC)."]}}